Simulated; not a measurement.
{"material": "amorphous In₁₁Se₈₉", "nominal_atomic_percent": {"In": 11.0, "Se": 89.0}, "how_its_cells_were_made": "A learned potential (a NEP) cooled 6 melts of about 100 atoms (starting temperature 1200 K) at 0.7 K/ps, under 0.3 GPa, and another, PET-MAD, annealed them. VASP, in r²SCAN+rVV10 without spin, then relaxed each glass's atoms and volume at 0 K. The melts were cooled under a load, which was chosen to bring six trial glasses near their measured densities. So fast a quench leaves more disorder than a real glass has, and the composition may really crystallise or unmix.", "cell": "Number 3 of 6. One cell's values scatter about the glass's.", "atoms_in_the_cell": {"In": 12, "Se": 91}, "structure": {"method": "A learned potential's quench, last relaxed in r²SCAN+rVV10 by our DFT code.", "cubic_cell_side_angstrom": 14.607, "positions_angstrom": {"In": [[14.53, 4.35, 2.49], [7.56, 13.86, 10.81], [5.48, 6.48, 0.15], [4.57, 0.56, 1.61], [8.29, 14.27, 0.59], [1.92, 7.49, 2.2], [1.23, 4.68, 13.13], [3.33, 10.11, 6.46], [3.43, 3.88, 1.89], [3.95, 10.86, 2.17], [5.64, 12.48, 13.6], [7.17, 3.2, 1.18]], "Se": [[0.7, 5.09, 8.39], [11.76, 0.01, 5.36], [0.76, 11.43, 8.95], [9.6, 2.45, 1.81], [7.5, 11.67, 0.73], [4.28, 7.88, 5.35], [13.3, 10.91, 0.93], [11.04, 12.32, 5.2], [0.91, 3.01, 0.42], [10.61, 12.69, 2.86], [2.41, 11.56, 4.24], [5.46, 11.74, 6.18], [2.92, 6.02, 0.13], [4.41, 8.3, 3.04], [10.45, 8.89, 4.82], [12.2, 9.75, 12.79], [13.7, 11.05, 7.15], [3.57, 13.03, 0.45], [14.4, 12.34, 2.41], [10.94, 0.74, 7.38], [8.74, 8.87, 13.36], [9.41, 7.57, 6.48], [4.87, 2.61, 14.54], [1.02, 8.33, 5.87], [1.9, 9.8, 0.59], [8.11, 9.44, 7.31], [3.3, 9.41, 13.34], [13.6, 2.33, 3.83], [6.24, 4.61, 6.03], [9.95, 12.87, 10.82], [11.89, 3.1, 10.21], [14.56, 14.39, 1.29], [14.41, 4.0, 6.53], [7.26, 0.56, 8.63], [10.41, 8.46, 11.83], [7.01, 0.7, 2.59], [0.08, 2.55, 11.14], [7.97, 7.89, 2.2], [2.27, 9.7, 8.97], [13.58, 8.75, 7.08], [4.77, 2.8, 5.68], [10.92, 2.3, 12.2], [2.73, 13.54, 11.08], [2.91, 5.83, 7.64], [6.74, 0.22, 13.08], [3.69, 6.9, 11.02], [12.59, 14.51, 8.91], [6.62, 8.24, 10.4], [12.76, 1.07, 2.06], [0.54, 9.27, 3.79], [7.57, 10.3, 10.8], [3.26, 0.8, 12.47], [9.01, 5.97, 9.48], [3.97, 13.26, 5.26], [2.04, 5.3, 3.73], [11.09, 10.65, 1.91], [2.32, 12.92, 7.31], [0.48, 14.03, 6.33], [8.42, 3.74, 8.9], [10.37, 5.66, 3.31], [13.92, 8.17, 12.57], [13.4, 5.8, 5.34], [14.1, 1.06, 12.85], [8.48, 4.75, 13.58], [13.76, 6.77, 1.55], [8.53, 9.67, 3.65], [6.16, 8.45, 8.01], [4.33, 5.27, 9.39], [13.33, 6.27, 13.87], [6.52, 5.57, 12.55], [11.16, 4.96, 5.38], [3.97, 2.27, 7.86], [12.47, 5.35, 10.62], [1.12, 12.48, 12.44], [2.99, 1.64, 3.26], [1.42, 6.34, 11.14], [13.75, 13.56, 11.79], [6.37, 11.72, 2.82], [5.69, 11.79, 11.02], [11.24, 6.33, 8.84], [2.6, 2.66, 11.26], [10.05, 12.19, 13.07], [8.32, 3.67, 6.55], [5.98, 5.19, 2.38], [5.38, 9.13, 14.4], [10.7, 14.06, 14.36], [9.63, 7.57, 0.59], [11.06, 4.27, 1.54], [14.56, 0.88, 8.1], [4.93, 0.19, 8.32], [8.65, 2.8, 12.15]]}}, "density": {"method": "The volume that VASP's r²SCAN+rVV10 gave after the learned potential's quench.", "known_error": "It was about 4% under the measured density in 32 chalcogenide glasses and films.", "g_per_cm3": 4.56}, "thermal_conductivity": {"method": "Calculated by the harmonic theory of Allen and Feldman, in r²SCAN+rVV10 without spin, by our plane-wave PAW DFT code. That relaxed the cell's atoms again at its volume, to 0.003 eV/Å, and found its force constants by perturbation theory, at 300 eV and Γ. They were interpolated to 4×4×4 wavevectors, with the long-ranged forces of the Born charges. A mode's diffusivity sums its couplings to the others by the heat flux, and we gave that sum's delta function a Gaussian's standard deviation of 0.34 meV, which is four spacings of the lower half of the modes. The modes have Bose–Einstein statistics, and the structure is frozen at every temperature. Anharmonicity, the long free paths of sound waves, any electrons' heat and a film's interfaces are left out.", "known_error": "It usually reads low, and it failed its check on changes. For about 35 chalcogenide glasses and films at room temperature, it gave a median of about 0.75 of the measured value, and 0.6 to 1.15 for eight in ten. Most bulk selenides read about 0.7, as did Ge₂Sb₂Te₅, the best-measured film, while one laboratory's films and two Te-rich glasses mostly read high. It followed the changes among bulk Ge–Ga–Se glasses, but among like tellurides it did worse than assuming none. Other temperatures are unchecked, and many such glasses soften or crystallise below 600 K.", "cautions": ["Some of these results are doubtful; see the notes after them."], "at_300_k_w_per_m_k": 0.134, "along_x_y_and_z_at_300_k_w_per_m_k": [0.125, 0.155, 0.121], "by_temperature_w_per_m_k": {"100 K": 0.123, "150 K": 0.129, "200 K": 0.132, "250 K": 0.133, "300 K": 0.134, "400 K": 0.134, "500 K": 0.135, "600 K": 0.135}, "notes_on_the_results": {"cautions": ["In this cell, some interpolated modes away from Γ are imaginary, and are left out."]}}, "dielectric_response": {"method": "Perturbation theory in r²SCAN+rVV10 by our DFT code, on one shifted k-point, with the ions' part from the harmonic modes at Γ. One soft mode can dominate that part in a cell.", "known_error": "These weren't checked against measurements, and defect levels in a quenched cell's gap can inflate them. In 99 chalcogenide cells the electronic constant was a median 6% above that of a method in VASP, and the static one 9%.", "electronic_dielectric_constant": 7.67, "static_dielectric_constant": 11.8, "mean_born_charges_e": {"In": 2.94, "Se": -0.39}}, "run_times": ["r²SCAN+rVV10 relaxation, perturbation theory with a field and Allen–Feldman sums in our DFT code (103 atoms): 1,273 s on 16 vCPUs (AMD EPYC)."]}